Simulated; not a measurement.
{"series": "decomposition of an adsorbed fragment, as the crystal changes (reaction: SiH₂Cl* → SiH₂* + Cl*; face: (001)-2×1; cover of the other sites: none; site: the two atoms of one dimer; other atom's group: Cl; strain: strained by −3.0% in its plane)", "what_changes": "the crystal", "about": "These values are gathered from the members' own records, and the series may have further members that aren't given here. A pair of members is compared in the methods that have both. The methods disagree on it if two put it in opposite orders, each by more than any stated margin, and it's otherwise too close to tell if one is within that margin. Signs are counted likewise. A percentage is null where the mean size is within the margin. Agreement between methods doesn't show that they're right.", "quantities": [{"quantity": "the barrier from the lowest earlier minimum on the surface to the saddle, in eV", "methods_and_checks": ["Plane-wave PAW DFT on slabs in the DFT code, with no zero-point terms. A learned potential proposed the structures, r²SCAN+rVV10 converged them, and any other method is a single point on those. This sort of step missed our check against measurements. Against a barrier that we estimated from the measured lifetime of SiH₃ on Si(001) and an assumed prefactor, with zero-point terms added and the lowest of our mechanisms, r²SCAN+rVV10 was 0.34 eV too low (36% of its size). On the same structures the error was 0.34 eV (37%) in HSE06-D3(BJ), 0.53 eV (56%) in rev-vdW-DF2, 0.40 eV (43%) in RPBE. RPBE has no dispersion term, so can put a state that dispersion binds, as it does a large adsorbed molecule, far too high. The methods' agreement is therefore also counted without it."], "members": [{"member": "Ge, at the two atoms of one dimer (Ge–SiH₂Cl and Ge–Cl)", "note": "Its own record lists a doubt.", "r²SCAN+rVV10": 1.2, "HSE06-D3(BJ)": 1.38, "rev-vdW-DF2": 1.0, "RPBE": 1.29}, {"member": "Si, at the two atoms of one dimer (Si–SiH₂Cl and Si–Cl)", "note": "Its own record lists a doubt.", "r²SCAN+rVV10": 0.4, "HSE06-D3(BJ)": 0.34, "rev-vdW-DF2": 0.36, "RPBE": 0.6}], "agreement": {"margin": 0.03, "all methods but RPBE": {"on_each_member's_sign": {"agree": 2, "disagree": 0}, "on_each_pair's_order": {"agree": 1, "disagree": 0}}, "all methods": {"on_each_member's_sign": {"agree": 2, "disagree": 0}, "on_each_pair's_order": {"agree": 1, "disagree": 0}}, "HSE06-D3(BJ) against r²SCAN+rVV10": {"on_each_member's_sign": {"agree": 2, "disagree": 0}, "on_each_pair's_order": {"agree": 1, "disagree": 0}, "mean_difference": 0.06, "mean_absolute_difference_as_percent_of_the_mean_size": 15.0, "mean_absolute_difference_in_changes_between_members_as_percent_of_their_mean_size": 30.0}, "rev-vdW-DF2 against r²SCAN+rVV10": {"on_each_member's_sign": {"agree": 2, "disagree": 0}, "on_each_pair's_order": {"agree": 1, "disagree": 0}, "mean_difference": -0.12, "mean_absolute_difference_as_percent_of_the_mean_size": 15.0, "mean_absolute_difference_in_changes_between_members_as_percent_of_their_mean_size": 20.0}, "RPBE against r²SCAN+rVV10": {"on_each_member's_sign": {"agree": 2, "disagree": 0}, "on_each_pair's_order": {"agree": 1, "disagree": 0}, "mean_difference": 0.145, "mean_absolute_difference_as_percent_of_the_mean_size": 18.1, "mean_absolute_difference_in_changes_between_members_as_percent_of_their_mean_size": 13.7}}}, {"quantity": "the largest rise on the whole way from the reactants to the products, any desorption included, in eV", "methods_and_checks": ["Plane-wave PAW DFT on slabs in the DFT code, with no zero-point terms. A learned potential proposed the structures, r²SCAN+rVV10 converged them, and any other method is a single point on those. This sort of step missed our check against measurements. Against a barrier that we estimated from the measured lifetime of SiH₃ on Si(001) and an assumed prefactor, with zero-point terms added and the lowest of our mechanisms, r²SCAN+rVV10 was 0.34 eV too low (36% of its size). On the same structures the error was 0.34 eV (37%) in HSE06-D3(BJ), 0.53 eV (56%) in rev-vdW-DF2, 0.40 eV (43%) in RPBE. RPBE has no dispersion term, so can put a state that dispersion binds, as it does a large adsorbed molecule, far too high. The methods' agreement is therefore also counted without it."], "members": [{"member": "Ge, at the two atoms of one dimer (Ge–SiH₂Cl and Ge–Cl)", "note": "Its own record lists a doubt.", "r²SCAN+rVV10": 1.2, "HSE06-D3(BJ)": 1.38, "rev-vdW-DF2": 1.0, "RPBE": 1.29}, {"member": "Si, at the two atoms of one dimer (Si–SiH₂Cl and Si–Cl)", "note": "Its own record lists a doubt.", "r²SCAN+rVV10": 0.4, "HSE06-D3(BJ)": 0.34, "rev-vdW-DF2": 0.36, "RPBE": 0.6}], "agreement": {"margin": 0.03, "all methods but RPBE": {"on_each_member's_sign": {"agree": 2, "disagree": 0}, "on_each_pair's_order": {"agree": 1, "disagree": 0}}, "all methods": {"on_each_member's_sign": {"agree": 2, "disagree": 0}, "on_each_pair's_order": {"agree": 1, "disagree": 0}}, "HSE06-D3(BJ) against r²SCAN+rVV10": {"on_each_member's_sign": {"agree": 2, "disagree": 0}, "on_each_pair's_order": {"agree": 1, "disagree": 0}, "mean_difference": 0.06, "mean_absolute_difference_as_percent_of_the_mean_size": 15.0, "mean_absolute_difference_in_changes_between_members_as_percent_of_their_mean_size": 30.0}, "rev-vdW-DF2 against r²SCAN+rVV10": {"on_each_member's_sign": {"agree": 2, "disagree": 0}, "on_each_pair's_order": {"agree": 1, "disagree": 0}, "mean_difference": -0.12, "mean_absolute_difference_as_percent_of_the_mean_size": 15.0, "mean_absolute_difference_in_changes_between_members_as_percent_of_their_mean_size": 20.0}, "RPBE against r²SCAN+rVV10": {"on_each_member's_sign": {"agree": 2, "disagree": 0}, "on_each_pair's_order": {"agree": 1, "disagree": 0}, "mean_difference": 0.145, "mean_absolute_difference_as_percent_of_the_mean_size": 18.1, "mean_absolute_difference_in_changes_between_members_as_percent_of_their_mean_size": 13.7}}}, {"quantity": "the reaction energy, in eV", "methods_and_checks": ["Plane-wave PAW DFT on slabs in the DFT code, with no zero-point terms. A learned potential proposed the structures, r²SCAN+rVV10 converged them, and any other method is a single point on those. This sort of step missed our check against measurements. Against a barrier that we estimated from the measured lifetime of SiH₃ on Si(001) and an assumed prefactor, with zero-point terms added and the lowest of our mechanisms, r²SCAN+rVV10 was 0.34 eV too low (36% of its size). On the same structures the error was 0.34 eV (37%) in HSE06-D3(BJ), 0.53 eV (56%) in rev-vdW-DF2, 0.40 eV (43%) in RPBE. RPBE has no dispersion term, so can put a state that dispersion binds, as it does a large adsorbed molecule, far too high. The methods' agreement is therefore also counted without it."], "members": [{"member": "Ge, at the two atoms of one dimer (Ge–SiH₂Cl and Ge–Cl)", "note": "Its own record lists a doubt.", "r²SCAN+rVV10": -0.05, "HSE06-D3(BJ)": -0.01, "rev-vdW-DF2": 0.08, "RPBE": 0.09}, {"member": "Si, at the two atoms of one dimer (Si–SiH₂Cl and Si–Cl)", "note": "Its own record lists a doubt.", "r²SCAN+rVV10": -0.86, "HSE06-D3(BJ)": -0.83, "rev-vdW-DF2": -0.74, "RPBE": -0.7}], "agreement": {"margin": 0.03, "all methods but RPBE": {"on_each_member's_sign": {"agree": 1, "disagree": 1}, "on_each_pair's_order": {"agree": 1, "disagree": 0}}, "all methods": {"on_each_member's_sign": {"agree": 1, "disagree": 1}, "on_each_pair's_order": {"agree": 1, "disagree": 0}}, "HSE06-D3(BJ) against r²SCAN+rVV10": {"on_each_member's_sign": {"agree": 1, "disagree": 0, "too_close_to_tell": 1}, "on_each_pair's_order": {"agree": 1, "disagree": 0}, "mean_difference": 0.035, "mean_absolute_difference_as_percent_of_the_mean_size": 7.7, "mean_absolute_difference_in_changes_between_members_as_percent_of_their_mean_size": 1.2}, "rev-vdW-DF2 against r²SCAN+rVV10": {"on_each_member's_sign": {"agree": 1, "disagree": 1}, "on_each_pair's_order": {"agree": 1, "disagree": 0}, "mean_difference": 0.125, "mean_absolute_difference_as_percent_of_the_mean_size": 27.5, "mean_absolute_difference_in_changes_between_members_as_percent_of_their_mean_size": 1.2}, "RPBE against r²SCAN+rVV10": {"on_each_member's_sign": {"agree": 1, "disagree": 1}, "on_each_pair's_order": {"agree": 1, "disagree": 0}, "mean_difference": 0.15, "mean_absolute_difference_as_percent_of_the_mean_size": 33.0, "mean_absolute_difference_in_changes_between_members_as_percent_of_their_mean_size": 2.5}}}]}